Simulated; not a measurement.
{"formula": "BaSrPd3P3", "space_group": "Immm", "property": "orbital make-up of the electronic states", "method": {"name": "r²SCAN, with Löwdin's projections of the states", "program": "our DFT code", "known_error": "In our tests on 61 crystals, our DFT code and VASP agreed within 0.05 eV on a centre and 1 point on a share nine times in ten, but another choice of orbitals often changes a share by 10 to 60% of itself, and typically moves a centre by 0.1 eV, or by 0.3 for an early metal's d and 0.7 for a metal's p."}, "notes": ["Our DFT code projects the states on free atoms' orbitals, made orthogonal by Löwdin's method, and our own script averages over energy, so counts and shares are approximate.", "A shell's centre is the mean energy of the middle 80% of its filled states, over all its element's atoms, and its marks are the means around their 10% and 90% points. Its count includes its share of the bonds, so a formally empty shell has one too.", "Energies are from the Fermi level, and states are counted down to −12 eV, or −17 for Ba 5p and P 3p. A shell may have gaps between its marks, so its centre is a mean and needn't be a level. Weight in a distant band can pull a mark far out, and the centre too.", "Densities of states are of both spins, and are converged to about 5%, except beside narrow peaks and in dips. Those at the Fermi level are averaged over about 0.1 eV, so beside a steep edge they take in its tail.", "The rest of the states lies in shells that aren't named, such as most elements' outer s, or in no orbital, as between the atoms. Most metals' empty p shells aren't projected on, so their neighbours' counts and shares take in part of that weight.", "The empty d shells of Ba and Sr are projected on for the shares, and not for the counts.", "The d shells of Ba and Sr are wide enough to take in part of the neighbours' states, so their weight at the Fermi level can be too high.", "These states are calculated without spin–orbit coupling, which would split Ba 5p."], "values": {"filled_shells": {"Ba 5p": {"electrons_per_atom": 6.0, "centre_eV": -13.14, "lower_mark_eV": -13.6, "upper_mark_eV": -11.2}, "Pd 4d": {"electrons_per_atom": 9.3, "centre_eV": -3.09, "lower_mark_eV": -4.9, "upper_mark_eV": -1.4}, "P 3p": {"electrons_per_atom": 4.0, "centre_eV": -3.61, "lower_mark_eV": -6.5, "upper_mark_eV": -0.7}}, "states_at_the_fermi_level_per_eV_per_atom": 0.29, "mean_states_per_eV_per_atom_in_ranges_from_the_fermi_level": {"−1.5 to 0 eV": 0.56, "−0.3 to 0 eV": 0.44, "0 to 0.3 eV": 0.22, "0 to 1.5 eV": 0.26}, "shares_at_the_fermi_level_percent": {"P 3p": 42, "Pd 4d": 31, "Sr 4d": 8, "Ba 5d": 8, "the rest": 11}, "states_at_the_fermi_level_per_eV_per_atom_of_its_element": {"Ba 5d": 0.19, "Sr 4d": 0.19, "Pd 4d": 0.24, "P 3p": 0.32}}, "structure": {"cell": {"a": 4.243, "b": 4.324, "c": 34.766}, "sites": [["Ba", "4i", 0, 0, 0.0746], ["Sr", "4j", 0.5, 0, 0.1789], ["Pd", "2b", 0, 0.5, 0.5], ["Pd", "2d", 0.5, 0, 0.5], ["Pd", "4i", 0, 0, 0.2508], ["Pd", "4i", 0, 0, 0.3878], ["P", "4i", 0, 0, 0.4613], ["P", "4j", 0.5, 0, 0.2873], ["P", "4j", 0.5, 0, 0.3518]], "relaxed_in": "r²SCAN", "starting_structure": "a calculated one, made by putting other elements into a structure from the Materials Project or the Crystallography Open Database and relaxing it with the learned potential PET-OMat"}, "ground_state": {"method": "r²SCAN", "program": "our DFT code", "energy_above_hull_meV_per_atom": 20, "magnetic_order": "none"}, "notes_on_the_results": {"notes": ["Within 1.5 eV of the Fermi level the density of states, per eV and atom and averaged over about 0.1 eV, is highest (0.79) at −1.45 eV. Within 1.5 eV of the Fermi level it is lowest (0.17) at +0.85 eV."]}, "run_times": {"this_property": ["Our DFT code, r²SCAN single point with density of states, 2 runs (16 atoms, 9×9×9 k-mesh, 16×16×16 k-mesh for the density of states): 2.3 to 2.7 min each on 16 vCPUs (AMD EPYC).", "Of these, the runs added for the analysis of the shells (methods run: r²SCAN) used 37 vCPU-minutes.", "Of these, the runs added for the analysis of the Fermi level (methods run: r²SCAN) used 43 vCPU-minutes.", "A calculation may also rest on runs that weren't added for it."]}}